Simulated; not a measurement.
{"formula": "Zr8ON2", "space_group": "C2/m", "property": "electric field gradients and quadrupole couplings", "method": {"name": "r²SCAN", "program": "dft", "known_error": "In our tests on 74 crystals, 83 quadrupole couplings of various elements lay typically 10% from the measured ones, and within 25% four times in five, though small ones can be far off."}, "notes": ["The gradients are for atoms at rest. Vzz is the tensor's principal value of largest size. A coupling is the size of eQVzz/h, for the isotope's tabulated quadrupole moment Q (Stone, IAEA, INDC(NDS)-0833, 2021). A site's number counts its element's sites in the structure's order."], "caution": "Some of these results are doubtful; see the notes after them.", "structure": {"cell": {"a": 10.286, "b": 7.688, "c": 4.88, "beta": 91.27}, "sites": [["Zr", "4i", 0.1741, 0, 0.7341], ["Zr", "4i", 0.3904, 0, 0.2469], ["Zr", "8j", 0.1058, 0.2143, 0.2387], ["O", "2a", 0, 0, 0], ["N", "4i", 0.3858, 0, 0.7399]], "relaxed_in": "r²SCAN", "starting_structure": "a calculated one from the Alexandria database"}, "values": {"sites": {"Zr1": {"Vzz_1e21_V_per_m2": -12.4, "asymmetry": 0.21, "isotope": "91Zr", "quadrupole_coupling_size_MHz": 52.7, "highest_NQR_line_MHz": 15.7}, "Zr2": {"Vzz_1e21_V_per_m2": -6.0, "asymmetry": 0.27, "isotope": "91Zr", "quadrupole_coupling_size_MHz": 25.5, "highest_NQR_line_MHz": 7.55}, "Zr3": {"Vzz_1e21_V_per_m2": -8.93, "asymmetry": 0.4, "isotope": "91Zr", "quadrupole_coupling_size_MHz": 38.0, "highest_NQR_line_MHz": 11.1}, "O": {"Vzz_1e21_V_per_m2": -1.25, "asymmetry": 0.41, "isotope": "17O", "quadrupole_coupling_size_MHz": 0.775, "highest_NQR_line_MHz": 0.225}, "N": {"Vzz_1e21_V_per_m2": 2.42, "asymmetry": 0.39, "Vzz_axis": "along c (towards a neighbouring Zr)", "isotope": "14N", "quadrupole_coupling_size_MHz": 1.2, "highest_NQR_line_MHz": 1.01}}}, "ground_state": {"method": "r²SCAN", "program": "dft", "energy_above_hull_meV_per_atom": 10, "magnetic_order": "none"}, "notes_on_the_results": {"notes": ["By Löwdin's projections, N's p orbital along the axis of Vzz holds 1.37 electrons, and the two across it 1.42 each on average. These counts move charge from anions to cations, so they compare only between sites with like neighbours, and to about 0.03 electron. In our tests an imbalance of under 0.2 electron followed the gradient poorly.", "At Zr1, Zr2, Zr3 and O, a coarser mesh of k-points may change the gradient by up to a quarter, or by 0.04 × 10²¹ V/m² where it is small."]}, "run_times": {"this_property": ["r²SCAN single point with electric field gradients, 2 runs (11 atoms): 8 s (480 k-points) and 14 s (1,000 k-points) on 16 vCPUs (AMD EPYC).", "r²SCAN single point (11 atoms, 480 k-points): 11 s on 16 vCPUs (AMD EPYC).", "Together these used 8.8 vCPU-minutes."]}}